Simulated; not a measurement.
{"formula": "Sr3Ga3TaSi2O14", "space_group": "P321", "property": "Pockels effect", "method": {"name": "r²SCAN perturbation theory for χ⁽²⁾, the Raman tensors, the Born charges and the vibrations at Γ, in a clamped cell at 0 K and at low optical frequency", "program": "The DFT code, with our own scripts for combining those by Veithen, Gonze and Ghosez's formula", "known_error": "In our tests on ten bulk crystals with gaps over 1.5 eV in r²SCAN, a main entry was typically 16% from the measured one and 0.6 to 1.3 times it, but three or four times off against films of AlN and GaN, and other entries were rougher."}, "notes": ["r is in Voigt's notation, with x along a and z along c. Symmetry gives the entries that aren't listed, and all change sign in the inverted crystal.", "Each largest value is over all polarisations of the light and directions of the field. The field's sense, which isn't given, is the one that makes r positive, and its parts' signs follow that.", "A field E changes the refractive index n by −n³rE/2.", "A direction in square brackets is a lattice vector's.", "The values leave out spin–orbit coupling.", "The remaining notes are on the crystal's structure and ground state.", "In a wide-gap oxide of Ti, V, Nb, Ta, Mo or W, the gap in r²SCAN is typically 0 to 15% below the measured edge of absorption, by our tests."], "structure": {"cell": {"a": 8.306, "c": 5.079}, "sites": [["Sr", "3e", 0.4282, 0, 0], ["Ga", "3f", 0.7457, 0, 0.5], ["Ta", "1a", 0, 0, 0], ["Si", "2d", "1/3", "2/3", 0.5357], ["O", "2d", "1/3", "2/3", 0.2214], ["O", "6g", 0.0949, 0.2218, 0.2311], ["O", "6g", 0.167, 0.6927, 0.6692]], "relaxed_in": "r²SCAN", "starting_structure": "a measured one from the Crystallography Open Database"}, "values": {"largest_r_pm_per_V": 0.52, "largest_n3r_pm_per_V": 2.97, "largest_n3r_over_the_permittivity_along_the_field_pm_per_V": 0.26, "of_the_largest_r": {"light_polarised": "at θ = 60° from z and φ = −30° from x", "field": "along [110]", "electrons_part_pm_per_V": 0.24, "ions_part_pm_per_V": 0.28, "clamped_permittivity_along_the_field": 11.5, "vibrations_that_give_most": [{"frequency_cm-1": 435, "part_pm_per_V": 0.28, "kinetic_energy": "88% on O"}, {"frequency_cm-1": 121, "part_pm_per_V": -0.22, "kinetic_energy": "70% on Sr and 15% on O"}, {"frequency_cm-1": 183, "part_pm_per_V": 0.16, "kinetic_energy": "56% on O, 24% on Ga and 14% on Sr"}]}, "r_pm_per_V": {"r11": 0.35, "r41": -0.3}, "electrons_parts_pm_per_V": {"r11": 0.32, "r41": 0.0}, "ions_parts_pm_per_V": {"r11": 0.03, "r41": -0.3}, "refractive_indices_for_light_polarised": {"across c": 1.776, "along c": 1.835}}, "ground_state": {"method": "r²SCAN", "program": "dft", "energy_above_hull_meV_per_atom": 0, "magnetic_order": "none"}, "notes_on_the_results": {"notes": ["The electrons' response keeps r²SCAN's own gap, which is about 4.7 eV on its k-mesh, though a mesh can miss the band edges. The cell is clamped, as above its acoustic resonances, so the part that a piezoelectric strain adds is left out.", "The product n³r is largest for about the same light and field as r.", "The ratio of n³r to the clamped permittivity along the field is largest for about the same light and field as r."]}, "run_times": {"this_property": ["r²SCAN DFPT Raman tensors and χ⁽²⁾ with their ground state (23 atoms, 12 k-points, 36-point k-mesh for the density and further k-points of its own for the field's response): 2.0 min on 16 vCPUs (AMD EPYC).", "r²SCAN DFPT Γ-point phonons, permittivity and Born charges with their ground state (23 atoms, 36 k-points, further k-points of its own for the field's response): 43 s on 16 vCPUs (AMD EPYC).", "Together these used 43 vCPU-minutes."]}}